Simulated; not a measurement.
{"formula": "RbMgBO3", "space_group": "P2_13", "property": "electric field gradients and quadrupole couplings", "method": {"name": "r²SCAN", "program": "dft", "known_error": "In our tests on 74 crystals, 83 quadrupole couplings of various elements lay typically 10% from the measured ones, and within 25% four times in five, though small ones can be far off."}, "notes": ["The gradients are for atoms at rest. Vzz is the tensor's principal value of largest size. A coupling is the size of eQVzz/h, for the isotope's tabulated quadrupole moment Q (Stone, IAEA, INDC(NDS)-0833, 2021).", "The remaining notes are on the crystal's structure and ground state.", "The gap in r²SCAN is typically 20 to 30% too narrow, by our tests."], "values": {"sites": {"Rb": {"Vzz_1e21_V_per_m2": -1.8, "asymmetry": 0.0, "isotope": "87Rb", "quadrupole_coupling_size_MHz": 5.8, "highest_NQR_line_MHz": 2.9}, "Mg": {"Vzz_1e21_V_per_m2": -0.009, "asymmetry": 0.0, "isotope": "25Mg", "quadrupole_coupling_size_MHz": 0.043, "highest_NQR_line_MHz": 0.013}, "B": {"Vzz_1e21_V_per_m2": 2.56, "asymmetry": 0.0, "Vzz_axis": "along ⟨111⟩", "isotope": "11B", "quadrupole_coupling_size_MHz": 2.51, "highest_NQR_line_MHz": 1.26}, "O": {"Vzz_1e21_V_per_m2": 3.72, "asymmetry": 0.74, "isotope": "17O", "quadrupole_coupling_size_MHz": 2.3, "highest_NQR_line_MHz": 0.636}}}, "structure": {"cell": {"a": 6.936}, "sites": [["Rb", "4a", 0.1079, 0.1079, 0.1079], ["Mg", "4a", 0.39, 0.39, 0.39], ["B", "4a", 0.8531, 0.8531, 0.8531], ["O", "12b", 0.0002, 0.347, 0.7797]], "relaxed_in": "r²SCAN", "starting_structure": "a calculated one from the Materials Project"}, "ground_state": {"method": "r²SCAN", "program": "dft", "energy_above_hull_meV_per_atom": 0, "magnetic_order": "none"}, "notes_on_the_results": {"notes": ["Among the atoms of B, Vzz lies along 4 different directions.", "By Löwdin's projections, B's p orbital along the axis of Vzz holds 0.64 electrons, and the two across it 0.67 each on average. These counts move charge from anions to cations, so they compare only between sites with like neighbours, and to about 0.03 electron. In our tests an imbalance of under 0.2 electron followed the gradient poorly."]}, "run_times": {"this_property": ["r²SCAN single point with electric field gradients (24 atoms, 108 k-points): 13 s on 4 vCPUs (AMD EPYC).", "r²SCAN single point (24 atoms, 108 k-points): 20 s on 4 vCPUs (AMD EPYC).", "Together these used 2.2 vCPU-minutes."]}}